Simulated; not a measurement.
{"formula": "Ni2RhB", "space_group": "Cmcm", "property": "optical response and colour of a metal", "method": {"name": "r²SCAN", "program": "dft", "known_error": "In our tests on 21 metals, its reflectance near 633 nm missed the measured one by 4 percentage points in the median, but by 19 to 28 in copper, TiN and AuAl₂, and in an earlier test by 38 in VN."}, "notes": ["The spectrum is that of independent particles, without local fields or spin–orbit coupling. The free electrons' damping isn't calculated, but taken as 0.1 eV. The transitions between bands are smeared by 0.1 eV, and their lifetimes, which would smooth peaks and dips, are left out.", "A reflectance is a flat surface's at normal incidence, and the colour is that of its mirror reflection in daylight. They and ε are means over polarisations. The film is free-standing and has that mean ε, and the sunlight is AM1.5G. The sphere is far smaller than the wavelength, and a value for a range is a mean over photon energy.", "These are the figures of the magnetic order that is given, and can change much with that order. The plasma energy and colour can be far off if the moments are false.", "The lowest plasmon is taken as the first energy at which ε₁ rises through zero with an ε₂ under 2, or under 5 if that zero is sharp. The strongest peak of energy loss can lie far higher. Over 8 eV ε₁ often grazes zero, so the plasmon can be many eV wide, and another zero could have counted. Its energy hasn't been tested against measurement."], "caution": "The crystal's structure or ground state is in some doubt; see the notes after the results.", "values": {"unscreened_plasma_energy_of_free_electrons_eV": 3.7, "least_unscreened_plasma_energy_over_polarisations_eV": 3.57, "polarisation_of_plasmon_and_onset": "none, as they are those of the mean ε", "lowest_plasmon_eV": 22.96, "interband_onset_eV": null, "reflectance_percent": {"450 nm": 56, "550 nm": 63, "633 nm": 67, "650 nm": 67}, "permittivity_at_633_nm": {"ε1": -12, "ε2": 21}, "interband_ε2": {"0.5 eV": 131, "0.75 eV": 85, "1 eV": 58, "1.25 eV": 48, "1.5 eV": 35, "2 eV": 20, "3 eV": 11, "5 eV": 6.7}, "plasmonic_quality_−ε1/ε2_at_633_nm": 0.57, "colour_CIELAB": {"L*": 84, "a*": 0, "b*": 6, "C*": 6}, "sunlight_absorbed_by_an_opaque_piece_percent": 32, "daylight_through_a_10_nm_film_percent": 23, "width_of_hyperbolic_range_eV": 0.0, "absorption_of_a_small_sphere_in_water_um2_per_um3": {"400 to 700 nm": 18, "700 to 1350 nm": 3.3}, "mean_interband_ε2_from_800_to_2500_nm": 67}, "structure": {"cell": {"a": 2.847, "b": 8.268, "c": 6.832}, "sites": [["Ni", "8f", 0, 0.1424, 0.0666], ["Rh", "4c", 0, 0.4258, 0.25], ["B", "4c", 0, 0.7297, 0.25]], "relaxed_in": "r²SCAN", "starting_structure": "a calculated one, made by putting other elements into a structure from the Materials Project or the Crystallography Open Database and relaxing it with the learned potential PET-OMat"}, "ground_state": {"method": "r²SCAN", "program": "dft", "energy_above_hull_meV_per_atom": 16, "magnetic_order": "ferromagnetic", "kind_of_order_is_decided_in_this_method": false}, "notes_on_the_results": {"notes": ["The free electrons' plasma energy is 3.70 eV (3.7 along a, 3.9 along b and 3.6 along c). The mean ε₁ first rises through zero at 6.19 eV, but with an ε₂ of 5.4 that is too damped to count as a plasmon. The lowest zero that is sharp, or has little loss, is the plasmon at 22.96 eV.", "The mean ε₂ of the transitions between bands is already over 1 at 0.3 eV, the lowest energy that is looked at, so no onset is given. A clear window, in which it stays under 1 just above the plasmon, is looked for only where the plasmon lies under 5 eV.", "At 633 nm, depending on the polarisation, it reflects 70% along a, 65% along b and 65% along c, a contrast of 6 points by the unrounded values.", "The absorption of a small sphere of it in water has no strong, clear peak between 0.5 and 5 eV, but rises to 77 μm² per μm³ by 5 eV. The sphere's plasmon needs ε₁ near −3.5 and a small ε₂.", "From 5.84 eV to 8 eV, the highest that is looked at, ε₁ is negative for one polarisation and positive for another, and that is the widest of several such stretches. But to count as hyperbolic it has to be larger in size than ε₂ in both, and no such range is 0.05 eV wide. Within that stretch it comes nearest at 7.32 eV, where ε is 1.3 + 4.7i along a, −0.89 + 4.9i along b and −1.4 + 4.9i along c.", "The remaining notes are on the crystal's structure and ground state.", "The magnetic order is undecided, since the lowest states are too close to rank with confidence. DFT often gives a metal weak moments that the real one lacks, so this one's may not be real."]}, "run_times": {"this_property": ["r²SCAN single point with independent-particle optics (8 atoms, 1,080 k-points, 540-point k-mesh for the optics, 117 bands, k·p interpolation between the k-points, spin-polarised): 64 s on 16 vCPUs (AMD EPYC)."]}}